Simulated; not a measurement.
{"formula": "CuNiO2", "space_group": "P6_3/mmc", "property": "band gap", "method": {"name": "HSE06, without phonons or spin–orbit coupling", "program": "dft", "known_error": "In our tests HSE06 and r²SCAN disagreed on which magnets are half-metals, as on Co₂MnSi and Co₂FeSi, and we have no test of one spin's gap against measurement."}, "notes": ["HSE06 exaggerates a metal's splitting of the spins, and can make a half-metal of one that really has no such gap, or no moments.", "The calculation keeps the crystal's symmetry, so it could miss a gap that needs orbitals or charges to order, or atoms to pair.", "The remaining notes are on the crystal's structure and ground state.", "r²SCAN binds monovalent Cu in oxides too weakly against divalent Cu and the metal, by about 0.1 eV for each Cu atom in our test against measurement. So it makes Cu₂O unstable against CuO and Cu, though the real one is stable.", "r²SCAN+U can choose the wrong magnetic order, or give one to a crystal that really has none."], "caution": "The crystal's structure or ground state is in some doubt; see the notes after the results.", "structure": {"cell": {"a": 2.948, "c": 11.231}, "sites": [["Cu", "2c", "1/3", "2/3", 0.25], ["Ni", "2a", 0, 0, 0], ["O", "4f", "1/3", "2/3", 0.091]], "relaxed_in": "r²SCAN+U (U = 2.4 eV on Ni)", "starting_structure": "a calculated one from the Alexandria database"}, "values": {"band_gap_eV": 0.0, "gap_of_one_spin_eV": 4.28, "sizes_of_the_largest_moments_within_atomic_spheres_μB": {"Ni": 1.37, "Cu": 0.29}}, "measured": ["Measured on CuNiO2 (phase not stated): band gap 2.4 eV (sol-gel film on p-Si).", "Measured on CuNiO2 (phase not stated): band gap 2.4 eV (sol-gel film, grain size 115 nm)."], "ground_state": {"method": "r²SCAN+U", "program": "dft", "energy_above_hull_meV_per_atom": 123, "band_gap_eV": 0.0, "magnetic_order": "ferromagnetic"}, "notes_on_the_results": {"notes": ["It is a half-metal in HSE06: the minority spin has a gap of 4.28 eV, with the Fermi level about 1.3 eV above the gap's lower edge.", "In r²SCAN+U it is a half-metal too.", "The remaining notes are on the crystal's structure and ground state.", "Another structure of this formula, one from the Materials Project in space group C2/m, lies 92 meV per atom below the crystal.", "The crystal comes out as a metal with its U, which suits insulators: a U favours moments, and an order of charges or orbitals that would open a gap can be missed."]}, "run_times": {"this_property": ["HSE06 single point with band energies, 2 runs (8 atoms, 243 k-points, bands at 9 k-points, spin-polarised): 35 to 39 s each on 16 vCPUs (AMD EPYC).", "PBEsol+U single point, 6 runs (8 atoms, 50 k-points, spin-polarised): 4 to 12 s each on 4 vCPUs (AMD EPYC), summing to 47 s.", "PBEsol+U search for the lowest filling of the orbitals (8 atoms, 50 k-points, spin-polarised, light settings): 3 s on 4 vCPUs (AMD EPYC).", "Together these used 23 vCPU-minutes."]}}